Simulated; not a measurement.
{"formula": "MgIr2Ge", "space_group": "P4/mmm", "property": "plasma frequency and Fermi velocity", "method": {"name": "r²SCAN", "program": "The DFT code and BoltzTraP2 26.3.1", "known_error": "In our tests on 28 metals, its plasma frequencies missed the measured ones by 13% in the median and were mostly too high, most of all in the magnets Fe and FeSn, at 1.7 and 2.6 times the measured."}, "notes": ["BoltzTraP2 interpolated the bands from 5576 irreducible k-points. The sums over the Fermi surface are at 300 K, without spin–orbit coupling. The plasma frequency is Drude's, unscreened. All electrons are taken to have one mean free path λ, which isn't calculated. Correlations that make electrons heavier are left out."], "values": {"plasma_frequency_eV": 4.18, "rms_fermi_velocity_1e5_m_per_s": 5.57, "resistivity_times_mean_free_path_1e-16_ohm_m2": 20.6, "lowest_plasma_frequency_eV": 3.96, "highest_plasma_frequency_eV": 4.6, "resistivity_times_mean_free_path_along_best_axis_1e-16_ohm_m2": 14.9, "resistivity_times_mean_free_path_along_worst_axis_1e-16_ohm_m2": 25.6}, "structure": {"cell": {"a": 4.218, "c": 3.175}, "sites": [["Mg", "1a", 0, 0, 0], ["Ir", "2e", 0, 0.5, 0.5], ["Ge", "1c", 0.5, 0.5, 0]], "relaxed_in": "r²SCAN", "starting_structure": "a calculated one from the Open Quantum Materials Database"}, "ground_state": {"method": "r²SCAN", "program": "dft", "energy_above_hull_meV_per_atom": 62, "magnetic_order": "none"}, "notes_on_the_results": {"notes": ["The plasma frequency is 3.96 eV in the ab plane and 4.60 along c, with a root mean square of 4.18. On their own k-mesh, these sums have 0.30 states per eV and atom at the Fermi level.", "The resistivity times λ is 25.6 × 10⁻¹⁶ Ω m² in the ab plane and 14.9 along c, with a harmonic mean of 20.6."]}, "run_times": {"this_property": ["r²SCAN single point with band energies, 7 runs (4 atoms, 768 k-points): from 8 s (bands at 320 k-points) to 15 s (bands at 810 k-points) on 4 vCPUs, summing to 84 s.", "r²SCAN single point with band energies, 4 runs (4 atoms, 768 k-points): from 8 s (bands at 2,094 k-points) to 9 s (bands at 1,858 k-points) on 16 vCPUs (AMD EPYC), summing to 34 s.", "BoltzTraP2, band interpolation and Boltzmann transport, 4 runs (4 atoms, 5 bands): from 7 s (135 irreducible k-points) to 45 s (2,094 irreducible k-points) on 4 vCPUs (AMD EPYC), summing to 77 s.", "BoltzTraP2, band interpolation and Boltzmann transport (4 atoms, 5 bands, 5,576 irreducible k-points): 2.6 min on 32 vCPUs (AMD EPYC).", "Together these used 1.7 vCPU-hours."]}}